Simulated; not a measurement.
{"formula": "PbAlO(BO3)", "space_group": "Pnma", "property": "relaxed structure and ground state", "method": {"name": "rev-vdW-DF2", "program": "VASP 6.6.1", "in_general": "The crystal is relaxed with density functional theory in VASP, a plane-wave PAW code, using rev-vdW-DF2, a nonlocal van der Waals functional, with spin. DFT starts from a learned potential's guess (PET-MAD or PET-OMat) where that lies near the starting structure, and from the starting structure too where the guess goes far. A few collinear magnetic orders are tried wherever a moment survives, and the relaxation keeps the starting symmetry unless such an order lowers it. All this is at 0 K, for perfectly ordered crystals, without zero-point energy, spin–orbit coupling or a Hubbard U. VASP gives the energies, forces and stresses, and our own optimiser moves the atoms and the cell, with the stress corrected for the finite cutoff.", "caveats": ["Spin–orbit coupling, which is left out, may narrow this gap. In our tests on 186 insulators with lead, pooled over methods from PBE and r²SCAN to hybrids and G₀W₀, it took 0.3 eV off the gap in the median, and up to 1.4."]}, "structure": {"cell": {"a": 6.858, "b": 5.78, "c": 8.206}, "sites": [["Pb", "4c", 0.0499, 0.25, 0.3603], ["Al", "4a", 0, 0, 0], ["B", "4c", 0.2716, 0.25, 0.7571], ["O", "4c", 0.1699, 0.25, 0.9031], ["O", "4c", 0.3967, 0.25, 0.3922], ["O", "8d", 0.1753, 0.5431, 0.1837]], "relaxed_in": "rev-vdW-DF2", "starting_structure": "a measured one from the Crystallography Open Database", "before_relaxation": {"space_group": "Pnma", "cell": {"a": 6.921, "b": 5.713, "c": 8.021}, "sites": [["Pb", "4c", 0.0623, 0.25, 0.3619], ["Al", "4a", 0, 0, 0], ["B", "4c", 0.2701, 0.25, 0.7585], ["O", "4c", 0.1669, 0.25, 0.9039], ["O", "4c", 0.4002, 0.25, 0.3885], ["O", "8d", 0.1722, 0.5436, 0.1844]]}}, "values": {"volume_Å3_per_atom": 11.62, "density_g_per_cm3": 6.31, "formation_energy_eV_per_atom": -2.464, "band_gap_eV": 2.8, "least_direct_gap_eV": 2.95, "magnetic_order": "none"}, "measured": ["Measured at an unlisted temperature: a = 6.921 Å, b = 5.713 Å and c = 8.021 Å (Park et al., Solid State Sciences 5, 565, 2003; COD 1533961). The relaxed volume is 2.6% larger. In the measured cell, the relaxed fractional coordinates put every atom within 0.09 Å of its measured place."], "notes_on_the_results": {"notes": ["Relaxed PbAlO(BO₃): space group Pnma, 28 atoms in the primitive cell, 11.62 Å³ per atom, 6.31 g/cm³", "Neighbours: Pb has 4 O (1 at 2.32 and 3 at 2.39 Å) [PbO₄, all to one side, with angles of 68, 73, 90 and 123°]. Al has 6 O (2 at 1.84, 2 at 1.94 and 2 at 2.02 Å) [AlO₆ octahedron, angles 81 to 99°]. B has 3 O at 1.39 Å. O1 has 1 B at 1.39 Å and 2 Al at 2.02 Å. O2 has 2 Al at 1.84 Å (104° apart) and 2 Pb at 2.32 and 2.39 Å. O3 has 1 B at 1.39 Å, 1 Al at 1.94 Å (B–O–Al 128°) and 1 Pb at 2.39 Å. The shortest Al–Al distance is 2.89 Å, Pb–Al 3.31 Å and Pb–Pb 3.75 Å.", "Formation energy: −2.464 eV per atom, from fcc Pb (space group Fm-3m), fcc Al (space group Fm-3m), α-rhombohedral B (space group R-3m) and O₂ molecules.", "Magnetism: no moments survive from a start with parallel spins.", "Band gap (rev-vdW-DF2): 2.80 eV, indirect, from Γ to a point near k = (0, 0.25, 0.25). The least direct gap is 2.95 eV, at a point near k = (0, 0.08, 0). Spin–orbit coupling, which is left out, may narrow this gap. In our tests on 186 insulators with lead, pooled over methods from PBE and r²SCAN to hybrids and G₀W₀, it took 0.3 eV off the gap in the median, and up to 1.4. Here k is in the reciprocal axes of the conventional cell."]}, "run_times": {"this_calculation": ["VASP, rev-vdW-DF2 single point, 2 runs (28 atoms): 2.8 min (16 k-points, spin-polarised, light settings) and 4.5 min (72 k-points) on 32 vCPUs (AMD EPYC).", "The learned potential PET-OMat, finite-difference Hessian to precondition DFT's relaxation (28 atoms): 12 s on 4 vCPUs (AMD EPYC).", "VASP, rev-vdW-DF2 relaxation (28 atoms, 16 k-points, 4 steps): 19 min on 32 vCPUs (AMD EPYC).", "VASP, rev-vdW-DF2 single point with band energies (28 atoms, 36 k-points, bands at 83 k-points): 7.6 min on 32 vCPUs (AMD EPYC).", "Together these used 18 vCPU-hours."]}}